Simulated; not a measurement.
{"formula": "AgCuS", "space_group": "Pnma", "property": "point defect", "of": {"defect": "Co on Cu's site"}, "method": {"name": "HSE06 supercell at one k-point, with the atoms held where r²SCAN left them after a search in PBEsol, and corrected for its size", "program": "VASP 6.6.1, with our DFT code for the band gap and the permittivities, and pydefect 0.10.1 for the correction", "known_error": "Twelve levels of V to Ni in five semiconductors, none an oxide or halide, lay 0.2 eV too near the valence band on average and up to 0.75."}, "notes": ["VASP then ran HSE06 on four of the defect's structures and on the perfect cell, with the atoms held. Those are the states that were stable in r²SCAN or might become so, with any other spin that lay lowest in PBEsol but that neither of the two could hold, and the hybrid hasn't tested any other charge. The valence-band top is the perfect cell's highest level, moved by r²SCAN's step from its k-point to the true top, and the gap of 1.2 eV is HSE06's by our DFT code.", "Where Co has a partly filled d or f shell, its levels are less sure, since its structures and spins come from semilocal functionals, and a hybrid too can misplace such a shell.", "Only the nearest neighbours are listed, so longer bonds may be left out.", "The remaining notes are on the crystal's structure and ground state.", "A measured crystal that otherwise matches it is reported with a distortion to a lower symmetry, which the calculated one lacks.", "r²SCAN puts Cu's and Ag's filled d levels too high, so such a compound's gap is typically 0.6 to 1.1 eV too narrow, and can close."], "values": {"host_band_gap_eV": 1.22, "stable_charges": [1, 0], "transition_levels": [{"charges": "+1/0", "above_valence_band_eV": 0.24, "below_conduction_band_eV": 0.98}]}, "structure": {"cell": {"a": 8.156, "b": 3.98, "c": 6.577}, "sites": [["Ag", "4c", 0.0127, 0.25, 0.1787], ["Cu", "4c", 0.24, 0.25, 0.8015], ["S", "4c", 0.2268, 0.25, 0.4519]], "relaxed_in": "r²SCAN", "starting_structure": "a measured one from the Crystallography Open Database"}, "ground_state": {"method": "r²SCAN", "program": "our DFT code", "energy_above_hull_meV_per_atom": 17, "magnetic_order": "none"}, "notes_on_the_results": {"notes": ["Charges from +4 to −2 were calculated, in a supercell of 48 atoms whose images lie 10.3 Å apart. There, at one mean-value k-point, away from Γ, VASP relaxed 36 defect structures with PBEsol, and then, with r²SCAN, the best at each charge that the defect held. A relaxation stops, often at its first step in the second functional, once it is predicted to gain under 4 meV more in the first or 8 meV in the second, and that gain is counted. One that runs out of steps may have up to 50 meV left. The size correction (after Kumagai and Oba) uses a static permittivity of 12 to 22 by axis. Of two sites it is on the one that is lowest at a charge of +2, by 0.01 eV in PBEsol. Its other charges were started only there, and on another site its levels may differ.", "As the Fermi level rises through the gap, the defect's charge goes from +1 to 0. (+1/0) lies 0.24 eV above the valence-band top and 0.98 eV below the conduction-band bottom. No negative state was found to be stable in the gap (though the crossing (0/−1) lies only 0.41 eV inside the conduction band).", "Counting from the valence-band top, the study from r²SCAN's energies, in the same gap, has (+1/0) at 0.42 eV.", "At a charge of +1, with three unpaired electrons and 85% of the atoms' spin on one Co, it has 3 S at 2.25 Å, where Cu had 3 S at 2.24 to 2.30 Å. At a charge of 0, with two unpaired electrons and 95% of the atoms' spin on one Co, it has 3 S at 2.24 to 2.33 Å, where Cu had 3 S at 2.24 to 2.30 Å.", "In HSE06 some of the charge is in a band at a charge of +2, so that state is left out.", "The remaining notes are on the crystal's structure and ground state.", "The crystal's relaxation began in space group Pmc2_1 with 12 atoms in the primitive cell, and ended within 0.03 Å of the higher symmetry of space group Pnma."]}, "run_times": {"this_property": ["Our DFT code, r²SCAN single point, 2 runs (12 atoms): 11 s (54 k-points) and 27 s (200 k-points) on 4 vCPUs (AMD EPYC).", "Our DFT code, HSE06 single point with band energies (12 atoms, 72 k-points, bands at 2 k-points): 1.9 min on 16 vCPUs (AMD EPYC).", "Our DFT code, r²SCAN single point with band energies (12 atoms, 108 k-points, bands at 4 k-points): 17 s on 4 vCPUs (AMD EPYC).", "Our DFT code, r²SCAN DFPT Γ-point phonons, permittivity and Born charges with their ground state (12 atoms, 200 k-points, further k-points of its own for the field's response): 2.9 min on 16 vCPUs (AMD EPYC).", "pydefect, finite-size charge corrections, 37 runs: 2 to 6 s each on 4 vCPUs (AMD EPYC), summing to 1.7 min.", "Its runs, timed or not, include those on the perfect crystal, and the semilocal search for the defect's structures."]}}